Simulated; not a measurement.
{"formula": "HfZr3N4", "space_group": "Pm-3m", "property": "surface energy and work function", "of": {"face": "(2 1 0)", "terminations": ["Zr2N2, with HfZrN2 at 1.02 Å beneath it as cut", "HfZrN2, with Zr2N2 at 1.02 Å beneath it as cut"]}, "method": {"name": "r²SCAN on a slab", "program": "dft", "known_error": "In our r²SCAN tests, work functions were 0.2 eV too low on average and up to 0.7 (37 faces of 16 crystals), and five elements' mean surface energies within 21% of measurement; compounds' are untested."}, "notes": ["The surface stress is rough: in our test on one face of a metal, it went from 0.8 to 1.9 N/m with the mesh and the thickness.", "The cut breaks 21.4 Hf–Zr (3.23 Å), 21.4 Zr–Zr (3.23 Å), 19.3 Zr–N (2.29 Å) and 6.4 Hf–N (2.29 Å) bonds per nm², for the two new faces together.", "The slab's two sides differ, so its energy and stress are their means, and any pair of numbers is in the order of the terminations.", "The slab is bare and stoichiometric. A learned potential (PET-OMat) chose its cut and starting positions, from which r²SCAN relaxed it, with its middle held. A reconstruction may have been missed, and no other thickness was tried.", "The values leave out spin–orbit coupling."], "caution": "The crystal's structure or ground state is in some doubt; see the notes after the results.", "structure": {"cell": {"a": 4.571}, "sites": [["Hf", "1a", 0, 0, 0], ["Zr", "3c", 0, 0.5, 0.5], ["N", "1b", 0.5, 0.5, 0.5], ["N", "3d", 0.5, 0, 0]], "relaxed_in": "r²SCAN", "starting_structure": "a calculated one from the Alexandria database", "slab": {"atoms": 40, "thickness_A": 10.2, "surface_cell": {"a": 4.57, "b": 10.22, "gamma": 90.0}}}, "values": {"mean_surface_energy_J_per_m2": 2.31, "work_function_eV": [2.44, 2.51], "mean_tensile_surface_stress_averaged_over_directions_N_per_m": 2.3, "outer_atoms_move_out_from_slab_middle_A": [{"Zr": -0.14, "N": -0.03}, {"Hf": -0.18, "N": -0.05, "Zr": -0.15}]}, "ground_state": {"method": "r²SCAN", "program": "dft", "energy_above_hull_meV_per_atom": 40, "magnetic_order": "none"}, "notes_on_the_results": {"notes": ["Another cut of this face gives 2.36 J/m², as the mean of its two sides.", "The remaining notes are on the crystal's structure and ground state.", "Another structure of this formula, one from Alexandria in space group R-3m, lies 7 meV per atom below the crystal."]}, "run_times": {"this_property": ["The learned potential PET-OMat, first guess at the structure, which DFT may not use (8 atoms): 8 s on 4 vCPUs (Intel Xeon).", "The learned potential PET-OMat, screening and relaxations of candidate slabs, 3 runs (at most 112 atoms): from 41 s (1 face) to 50 s (7 faces) on 16 vCPUs (AMD EPYC), summing to 2.3 min.", "r²SCAN relaxation in a fixed cell, 4 runs (cell with vacuum): from 28 s (24 atoms, 64 k-points, 5 steps) to 92 s (32 atoms, 48 k-points, 6 steps) on 16 vCPUs, summing to 4.0 min.", "r²SCAN single point, 4 runs (cell with vacuum): from 33 s (32 atoms, 108 k-points) to 88 s (40 atoms, 72 k-points) on 16 vCPUs, summing to 3.6 min.", "r²SCAN single point, 3 runs (8 atoms): from 34 s (2,160 k-points) to 95 s (2,268 k-points) on 4 vCPUs (Intel Xeon), summing to 3.1 min.", "Together these used 2.8 vCPU-hours.", "These runs were for 4 cuts of its faces together."]}}